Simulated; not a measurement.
{"formula": "Cs2EuF6", "space_group": "P-3m1", "property": "orbital make-up of the electronic states", "method": {"name": "r²SCAN, with Löwdin's projections of the states", "program": "our DFT code", "known_error": "In our tests on 61 crystals, our DFT code and VASP agreed within 0.05 eV on a centre and 1 point on a share nine times in ten, but another choice of orbitals often changes a share by 10 to 60% of itself, and typically moves a centre by 0.1 eV, or by 0.3 for an early metal's d and 0.7 for a metal's p."}, "notes": ["Our DFT code projects the states on free atoms' orbitals, made orthogonal by Löwdin's method, and our own script averages over energy, so counts and shares are approximate.", "A shell's centre is the mean energy of the middle 80% of its filled states, over all its element's atoms, and its marks are the means around their 10% and 90% points. Its count includes its share of the bonds, so a formally empty shell has one too.", "What a shell has below the lowest energy that is counted, as in the 2s bands of N, O and F, is left out, so its count can be short.", "Energies are from the valence-band top, and states are counted down to −12 eV, or −17 for Cs 5p. A shell may have gaps between its marks, so its centre is a mean and needn't be a level. Weight in a distant band can pull a mark far out, and the centre too.", "The shares of the highest filled and the lowest empty state are means over any states that are degenerate with them. Those within 0.3 eV can differ, since a flatter band nearby can outweigh that state.", "The rest of the states lies in shells that aren't named, such as most elements' outer s, or in no orbital, as between the atoms. Most metals' empty p shells aren't projected on, so their neighbours' counts and shares take in part of that weight.", "The empty d shell of Cs isn't projected on, so the other atoms' shares take in part of that weight.", "The d shell of Eu is wide enough to take in part of the neighbours' states, so its weight in the filled states can be too high.", "These states are calculated without spin–orbit coupling, which would split Cs 5p and Eu 4f.", "The remaining notes are on the crystal's structure and ground state.", "r²SCAN puts Eu's filled 4f levels too high, which narrows the gap of a compound of divalent Eu or closes it, and its volume can be 5% too small. It also binds trivalent Eu too weakly, by about 0.6 eV for each Eu atom beyond its usual error, in our test against measurement.", "Beside the open 4f shell of trivalent Ce, Eu or Yb, the gap in r²SCAN usually opens at the 4f levels, and was 4 to 8 times too narrow in our tests on five oxides.", "r²SCAN can choose the wrong magnetic order, or give one to a crystal that really has none."], "caution": "The crystal's structure or ground state is in some doubt; see the notes after the results.", "structure": {"cell": {"a": 6.56, "c": 4.902}, "sites": [["Cs", "2d", "1/3", "2/3", 0.2938], ["Eu", "1a", 0, 0, 0], ["F", "6i", 0.1602, 0.8398, 0.7727]], "relaxed_in": "r²SCAN", "starting_structure": "a calculated one from the Alexandria database"}, "values": {"filled_shells": {"Cs 5p": {"electrons_per_atom": 5.9, "centre_eV": -4.42, "lower_mark_eV": -4.7, "upper_mark_eV": -3.1}, "Eu 5d": {"electrons_per_atom": 1.1, "centre_eV": -2.1, "lower_mark_eV": -4.0, "upper_mark_eV": -1.5}, "Eu 4f": {"electrons_per_atom": 5.9, "centre_eV": -1.44, "lower_mark_eV": -2.2, "upper_mark_eV": -0.6}, "F 2p": {"electrons_per_atom": 5.5, "centre_eV": -1.28, "lower_mark_eV": -2.3, "upper_mark_eV": -0.6}}, "shares_within_0.3_eV_of_the_valence_band_top_percent": {"F 2p": 72, "Eu 4f": 23, "the rest": 5}, "shares_within_0.3_eV_of_the_conduction_band_bottom_percent": {"Eu 4f": 61, "F 2p": 36, "the rest": 3}, "shares_of_the_highest_filled_state_percent": {"F 2p": 74, "Eu 4f": 23, "the rest": 4}, "shares_of_the_lowest_empty_state_percent": {"Eu 4f": 64, "F 2p": 32, "the rest": 4}, "other_spins_edge_below_the_valence_band_top_eV": 0.61, "other_spins_edge_above_the_conduction_band_bottom_eV": 3.67, "top_and_bottom_have_opposite_spins": false}, "ground_state": {"method": "r²SCAN", "program": "our DFT code", "energy_above_hull_meV_per_atom": 0, "magnetic_order": "ferromagnetic", "kind_of_order_is_decided_in_this_method": false}, "notes_on_the_results": {"notes": ["The highest energy at which Cs 5p holds most of the states is −4.10 eV, and the next band begins 1.30 eV above that.", "The remaining notes are on the crystal's structure and ground state.", "Learned potentials relaxed some other structures of this formula and put them higher, and DFT didn't calculate them, so one may still be lower.", "Its Eu has a moment of about 6 μB, which marks it as trivalent, or nearly so. The real trivalent ion has no moment in its ground state, since its orbital moment, which is left out here, cancels its spin. r²SCAN also puts its one empty majority-spin 4f level at or just above the Fermi level, which closes any real gap or makes it far too narrow.", "The magnetic order is undecided, since the lowest states are too close to rank with confidence.", "A distortion to a lower symmetry strains the crystal by up to 1.1% and shifts atoms by up to 0.06 Å, which is averaged out in the structure that is given."]}, "run_times": {"this_property": ["Our DFT code, r²SCAN single point with density of states (18 atoms, 90 k-points, 540-point k-mesh for the density of states, spin-polarised): 1.8 min on 16 vCPUs (Intel Xeon)."]}}